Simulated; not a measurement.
{"material": "amorphous SiO₂/largely crystalline HfO₂ with an oxide layer of 50% Lu and 50% Pa", "family": "dipole layers between amorphous silica and largely crystalline hafnia", "design": {"dopant": "Lu", "codopant": "Pa", "share": 50}, "added_cations_1e14_per_cm2": {"Lu": 3.63, "Pa": 3.63}, "method": "Learned potentials made this structure. NEP89 quenched the two films, and PET-MAD relaxed them, and then, with every mass set to 25 u, melted the middle of the stack at 5000 K, held it at 3200 K for 4.5 ps, cooled it to 1400 K in 9 ps and then to 100 K, and relaxed it. r²SCAN at 500 eV (PAW, Γ point, dipole correction) then relaxed it for up to 12 steps, towards 0.12 eV/Å. Atoms tagged 0 stayed where the potentials put them, and those tagged 2 moved as one body. The undoped stacks' and crystalline oxides' values were calculated beforehand in the DFT code, with the same PAW files. A threshold shift is the vacuum step of a blank, which is the same stack with a layer of HfO₂, less this stack's.", "check_against_measurements": "This method missed its check: for six elements, differences between mean shifts were 0.32 V off, where 0.25 was allowed and predicting no change gives 0.44. That supports a large change's direction, and not its size. The other quantities are unchecked. No measured shift was compared for Lu. No measured shift was compared for Pa.", "limits": "There is no silicon channel, gate metal or fixed charge, and the layer was put at the interface by hand. The potentials have no explicit long-range electrostatics. PET-MAD's energies favour large dipoles more than r²SCAN's do, so it probably exaggerates differences between layers. The slab's free faces can set its gap. The melt's height is fixed by an assumed volume for each oxide, which the added thickness mostly repeats.", "note": "This is one small glass. Its step scatters from glass to glass by 0.6 to 1.2 V, depending on the layer, so only the mean of many is a prediction. A state's shares are as the DFT code divides it among the atoms, and another division would give other shares.", "zero_of_the_shifts": "The blank only adds HfO₂ to HfO₂, which should shift nothing, yet its vacuum step lies 0.26 ± 0.05 V from that of the stack with no layer, for an unknown cause. So the zero of these shifts is unsure by about that much, and those from the blank were mostly more negative than the measured ones.", "threshold_shift_of_all_cells_V": {"mean": 0.011, "standard_error": 0.061, "cells": 128, "mean_from_the_stack_with_no_layer": 0.276}, "r2SCAN": {"vacuum_step_hafnia_less_silica_eV": -2.12, "slab_gap_eV": 2.564, "highest_filled_state_shares": {"O": 0.92, "Si": 0.04, "Hf": 0.0, "Pa": 0.0, "Lu": 0.04}, "lowest_empty_state_shares": {"O": 0.14, "Si": 0.0, "Hf": 0.02, "Pa": 0.84, "Lu": 0.0}, "threshold_shift_V": 1.104, "largest_force_left_eV_per_angstrom": 0.109, "dopants": {"Lu": {"effective_coordination_number": 5.26, "oxygen_bond_angstrom": 2.208, "share_of_its_oxygens_on_Si": 0.32, "share_of_its_oxygens_on_Hf": 0.63}, "Pa": {"effective_coordination_number": 6.06, "oxygen_bond_angstrom": 2.21, "share_of_its_oxygens_on_Si": 0.09, "share_of_its_oxygens_on_Hf": 0.78}}, "Si_O_Si_bridges": 44, "oxygens_on_one_Si": 8, "O_O_bonds": 0}, "structure_from_the_learned_potentials": {"cell_angstrom": [10.5, 10.5, 29.0], "elements": "O Si O O O Si Si Si Si O O Si O O O O Si O O O O O O Si O Si O O O O O Si O O O O Si O O Si O O Si O Si Si O O O Si Si Si Si O Si Si O Si O O O Si Si O O O O O O O O O O Hf O O O Hf Hf Hf O O O Hf O O O O Hf Hf Hf Hf O Hf Hf O O O O O Hf Hf O O O Hf Hf Hf O O O O O O O Hf O O O O O O O Hf O O Hf Hf Hf O O Hf O O O O Hf O O O O O O Hf O Pa Lu O O Pa O O O O O Lu O O Pa O O Lu Pa O Lu O O O", "tags": "100111011111110000011000110101110111101010111000010100011101000001110001222211122121211111112122112221212221222211121112211212122111221122112212111111111111111111111111", "positions_angstrom": [[5.312, 9.633, 12.16], [4.524, 10.298, 5.678], [1.972, 4.996, 6.224], [3.349, 0.169, 9.533], [1.165, 4.403, 10.031], [3.844, 1.369, 10.491], [3.104, 3.962, 6.794], [9.152, 5.279, 13.3], [5.668, 8.5, 11.038], [0.882, 8.165, 10.364], [8.189, 6.398, 12.589], [1.578, 8.051, 11.846], [3.475, 1.035, 12.051], [7.4, 3.155, 10.288], [4.598, 0.019, 7.316], [3.506, 0.895, 5.015], [0.924, 6.164, 6.689], [7.426, 4.479, 6.071], [9.435, 8.549, 8.388], [9.627, 4.423, 12.0], [7.253, 8.197, 11.007], [1.912, 10.171, 6.62], [0.801, 6.593, 8.258], [9.848, 1.529, 6.022], [0.749, 8.429, 13.14], [7.988, 6.756, 11.011], [3.828, 8.836, 5.454], [5.451, 1.512, 10.408], [4.62, 3.964, 6.127], [1.427, 3.432, 12.367], [3.761, 4.99, 10.689], [10.395, 7.527, 9.262], [3.237, 8.404, 7.972], [6.007, 2.887, 12.602], [4.232, 5.217, 13.231], [2.296, 6.584, 12.074], [3.777, 10.006, 12.556], [7.57, 10.186, 7.271], [7.837, 1.195, 11.795], [2.565, 8.672, 6.498], [10.222, 0.293, 12.148], [9.697, 3.078, 6.429], [6.632, 2.18, 11.32], [4.916, 7.158, 11.548], [3.814, 6.042, 11.893], [2.15, 1.126, 5.898], [9.974, 0.565, 7.335], [9.91, 5.659, 6.305], [6.497, 2.114, 6.658], [2.764, 4.185, 9.734], [7.138, 0.727, 6.088], [9.298, 0.964, 11.053], [8.919, 4.444, 6.777], [8.658, 4.427, 8.396], [4.135, 9.626, 8.601], [7.31, 4.4, 9.31], [5.274, 8.94, 9.527], [0.301, 3.631, 11.2], [6.092, 4.233, 8.273], [2.844, 9.057, 11.654], [2.488, 2.455, 6.794], [8.942, 10.105, 8.153], [6.124, 3.7, 6.73], [1.508, 7.546, 6.015], [8.492, 1.073, 5.243], [7.043, 5.694, 10.236], [8.882, 0.206, 9.657], [9.36, 6.696, 10.183], [3.309, 4.565, 8.259], [6.03, 0.002, 5.142], [0.724, 1.404, 5.165], [3.014, 2.624, 9.999], [3.53, 2.777, 22.167], [5.28, 3.894, 22.448], [0.034, 5.304, 21.967], [5.274, 5.265, 23.917], [1.709, 4.376, 20.192], [6.908, 10.344, 19.418], [7.088, 2.962, 19.864], [7.033, 1.311, 23.558], [7.031, 0.054, 21.976], [1.478, 10.257, 16.012], [1.779, 0.015, 23.93], [3.482, 9.962, 16.102], [7.028, 8.028, 22.159], [2.452, 5.82, 15.354], [0.311, 7.036, 19.554], [2.188, 9.101, 20.41], [0.591, 5.804, 16.002], [3.484, 0.17, 19.866], [10.378, 5.119, 19.676], [3.695, 5.02, 19.774], [3.519, 5.305, 21.967], [1.003, 1.722, 16.431], [8.784, 3.893, 22.451], [8.777, 5.268, 23.918], [3.031, 1.546, 17.161], [8.241, 6.348, 19.211], [8.786, 0.015, 23.928], [5.281, 0.016, 23.931], [5.278, 9.146, 22.458], [1.886, 8.128, 18.702], [3.527, 0.053, 21.974], [10.431, 5.774, 14.154], [0.033, 2.778, 22.169], [3.524, 6.556, 23.552], [1.781, 3.895, 22.455], [10.483, 0.873, 19.729], [0.032, 0.056, 21.97], [0.027, 8.03, 22.162], [5.284, 2.458, 23.978], [1.773, 7.708, 23.982], [9.814, 1.178, 15.21], [5.419, 9.206, 20.34], [10.041, 5.037, 17.646], [3.532, 1.308, 23.558], [8.44, 6.906, 16.392], [8.325, 8.995, 20.191], [8.302, 1.282, 19.913], [1.783, 2.458, 23.985], [5.278, 7.706, 23.98], [4.144, 4.153, 17.996], [5.303, 3.814, 20.408], [7.026, 6.558, 23.547], [6.795, 8.436, 18.186], [7.023, 5.304, 21.963], [6.756, 7.323, 20.053], [8.779, 9.146, 22.454], [0.033, 1.307, 23.558], [5.117, 6.412, 19.754], [5.33, 1.271, 19.442], [6.583, 7.925, 16.176], [7.035, 2.779, 22.164], [8.774, 7.708, 23.979], [3.292, 9.54, 18.16], [8.845, 9.53, 16.666], [1.776, 9.146, 22.455], [3.526, 8.029, 22.168], [6.822, 2.731, 15.63], [7.061, 0.728, 17.57], [1.777, 5.266, 23.929], [8.782, 2.458, 23.985], [8.811, 3.923, 20.338], [0.027, 6.56, 23.552], [6.9, 3.6, 18.063], [2.474, 3.796, 14.116], [6.047, 4.236, 14.103], [10.105, 2.326, 10.58], [1.912, 1.295, 19.994], [7.774, 0.646, 15.577], [0.206, 9.656, 18.804], [2.859, 6.412, 18.444], [3.259, 9.861, 14.064], [6.123, 5.877, 15.963], [5.102, 0.633, 15.874], [0.848, 10.396, 13.84], [1.029, 3.738, 15.856], [8.2, 4.576, 14.419], [9.304, 8.086, 18.057], [10.457, 1.942, 18.104], [2.021, 1.836, 14.473], [4.06, 5.941, 16.644], [5.02, 2.372, 17.085], [4.293, 3.702, 15.385], [7.966, 4.788, 16.637], [4.537, 8.103, 16.219], [6.931, 9.349, 14.871], [0.768, 7.599, 16.978]]}, "structure_after_r2SCAN": {"cell_angstrom": [10.5, 10.5, 29.0], "elements": "O Si O O O Si Si Si Si O O Si O O O O Si O O O O O O Si O Si O O O O O Si O O O O Si O O Si O O Si O Si Si O O O Si Si Si Si O Si Si O Si O O O Si Si O O O O O O O O O O Hf O O O Hf Hf Hf O O O Hf O O O O Hf Hf Hf Hf O Hf Hf O O O O O Hf Hf O O O Hf Hf Hf O O O O O O O Hf O O O O O O O Hf O O Hf Hf Hf O O Hf O O O O Hf O O O O O O Hf O Pa Lu O O Pa O O O O O Lu O O Pa O O Lu Pa O Lu O O O", "tags": "100111011111110000011000110101110111101010111000010100011101000001110001222211122121211111112122112221212221222211121112211212122111221122112212111111111111111111111111", "positions_angstrom": [[5.332, 9.617, 12.144], [4.524, 10.298, 5.678], [1.972, 4.996, 6.224], [3.334, 0.162, 9.526], [1.212, 4.403, 10.036], [3.878, 1.35, 10.467], [3.104, 3.962, 6.794], [9.14, 5.277, 13.259], [5.686, 8.48, 11.026], [0.908, 8.186, 10.321], [8.197, 6.416, 12.57], [1.604, 8.028, 11.785], [3.515, 1.021, 12.032], [7.402, 3.164, 10.293], [4.598, 0.019, 7.316], [3.506, 0.895, 5.015], [0.924, 6.164, 6.689], [7.426, 4.479, 6.071], [9.435, 8.549, 8.388], [9.684, 4.458, 11.973], [7.277, 8.212, 10.975], [1.912, 10.171, 6.62], [0.801, 6.593, 8.258], [9.848, 1.529, 6.022], [0.758, 8.373, 13.081], [8.007, 6.772, 10.984], [3.828, 8.836, 5.454], [5.491, 1.442, 10.352], [4.62, 3.964, 6.127], [1.45, 3.383, 12.354], [3.83, 4.995, 10.651], [10.402, 7.534, 9.246], [3.237, 8.404, 7.972], [5.975, 2.807, 12.548], [4.207, 5.158, 13.207], [2.326, 6.569, 12.009], [3.798, 9.99, 12.52], [7.57, 10.186, 7.271], [7.876, 1.194, 11.785], [2.565, 8.672, 6.498], [10.273, 0.278, 12.092], [9.697, 3.078, 6.429], [6.651, 2.132, 11.273], [4.965, 7.138, 11.593], [3.843, 6.022, 11.872], [2.15, 1.126, 5.898], [9.974, 0.565, 7.335], [9.91, 5.659, 6.305], [6.497, 2.114, 6.658], [2.806, 4.181, 9.732], [7.138, 0.727, 6.088], [9.326, 0.966, 11.025], [8.919, 4.444, 6.777], [8.658, 4.427, 8.396], [4.135, 9.626, 8.601], [7.312, 4.402, 9.303], [5.262, 8.917, 9.527], [0.335, 3.626, 11.181], [6.092, 4.233, 8.273], [2.858, 9.051, 11.624], [2.488, 2.455, 6.794], [8.942, 10.105, 8.153], [6.124, 3.7, 6.73], [1.508, 7.546, 6.015], [8.492, 1.073, 5.243], [7.06, 5.708, 10.219], [8.876, 0.211, 9.65], [9.392, 6.7, 10.188], [3.309, 4.565, 8.259], [6.03, 0.002, 5.142], [0.724, 1.404, 5.165], [3.071, 2.628, 10.005], [3.439, 2.761, 22.096], [5.189, 3.878, 22.377], [-0.058, 5.288, 21.896], [5.182, 5.249, 23.846], [1.627, 4.34, 20.132], [6.831, 10.28, 19.319], [7.011, 2.902, 19.828], [6.942, 1.295, 23.487], [6.94, 0.038, 21.905], [1.525, 10.159, 15.991], [1.688, -0.001, 23.859], [3.533, 9.916, 16.041], [6.937, 8.012, 22.088], [2.413, 5.715, 15.335], [0.334, 6.994, 19.489], [2.126, 9.08, 20.329], [0.556, 5.743, 16.018], [3.408, 0.159, 19.787], [10.287, 5.103, 19.658], [3.614, 4.963, 19.679], [3.428, 5.289, 21.896], [0.999, 1.615, 16.397], [8.693, 3.877, 22.38], [8.686, 5.251, 23.847], [3.05, 1.449, 17.158], [8.28, 6.333, 19.336], [8.695, -0.001, 23.857], [5.19, -0.0, 23.86], [5.187, 9.13, 22.387], [1.875, 8.116, 18.609], [3.436, 0.037, 21.903], [10.37, 5.758, 14.192], [-0.058, 2.762, 22.098], [3.433, 6.54, 23.481], [1.69, 3.879, 22.384], [10.4, 0.8, 19.66], [-0.059, 0.039, 21.899], [-0.064, 8.013, 22.091], [5.193, 2.442, 23.907], [1.682, 7.692, 23.911], [9.794, 0.997, 15.22], [5.36, 9.157, 20.284], [9.977, 4.978, 17.628], [3.441, 1.292, 23.487], [8.43, 6.809, 16.425], [8.279, 8.979, 20.123], [8.223, 1.214, 19.813], [1.692, 2.441, 23.914], [5.187, 7.689, 23.909], [4.067, 4.104, 17.909], [5.202, 3.752, 20.34], [6.934, 6.542, 23.476], [6.737, 8.297, 18.179], [6.932, 5.288, 21.892], [6.674, 7.264, 20.04], [8.688, 9.13, 22.383], [-0.058, 1.29, 23.487], [5.08, 6.318, 19.686], [5.272, 1.228, 19.394], [6.612, 7.837, 16.151], [6.944, 2.763, 22.093], [8.683, 7.692, 23.908], [3.316, 9.485, 18.104], [8.579, 9.488, 16.805], [1.685, 9.13, 22.384], [3.435, 8.012, 22.097], [6.865, 2.696, 15.628], [6.89, 0.739, 17.494], [1.686, 5.25, 23.858], [8.691, 2.442, 23.914], [8.727, 3.858, 20.284], [-0.065, 6.544, 23.481], [6.825, 3.595, 18.046], [2.446, 3.728, 14.125], [6.02, 4.154, 14.042], [10.114, 2.338, 10.564], [1.816, 1.252, 19.932], [7.724, 0.552, 15.547], [0.156, 9.599, 18.717], [2.85, 6.394, 18.349], [3.276, 9.811, 14.022], [6.122, 5.806, 15.882], [5.111, 0.63, 15.741], [0.851, 10.325, 13.798], [0.995, 3.648, 15.832], [8.169, 4.504, 14.309], [9.266, 7.98, 18.106], [10.408, 1.862, 18.032], [2.013, 1.761, 14.467], [4.056, 5.887, 16.57], [5.014, 2.324, 17.035], [4.29, 3.592, 15.322], [7.939, 4.65, 16.554], [4.56, 8.056, 16.169], [6.944, 9.246, 14.824], [0.684, 7.548, 16.956]]}, "run_times": ["melt and quench of 2 cells with the learned potential PET-MAD, 64 runs (168 atoms): 2,762 to 5,632 s each on 4 vCPUs (AMD EPYC, Intel Xeon).", "r²SCAN relaxation, 128 runs (168 atoms): 359 to 2,607 s each on 16 vCPUs (AMD EPYC, Intel Xeon).", "HSE06 single point, 4 runs (168 atoms): 468 to 1,078 s each on 16 vCPUs (AMD EPYC, Intel Xeon)."]}